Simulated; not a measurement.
{"formula": "C18H18SiSn", "space_group": "P-1", "property": "effective masses", "method": {"name": "r²SCAN+rVV10 without spin–orbit coupling or phonons, as the bare bands' conductivity masses, averaged over each edge's carriers at 300 K", "program": "The DFT code and BoltzTraP2 26.3.1"}, "notes": ["A carrier's mass is the harmonic mean over directions.", "The distance to the next band is the least at one k-point, among the states within 0.1 eV of the edge.", "Coordinates of k are in the reciprocal axes of the conventional cell.", "The remaining notes are on the crystal's structure and ground state.", "In a crystal of molecules, the gap in r²SCAN+rVV10 was typically 35 to 45% narrower than by G₀W₀ in our tests."], "caution": "Some of these results are doubtful; see the notes after them.", "structure": {"cell": {"a": 9.543, "b": 9.631, "c": 10.403, "alpha": 72.58, "beta": 64.66, "gamma": 73.9}, "sites": [["Sn", "2i", 0.1566, 0.2065, 0.0727], ["Si", "2i", 0.2839, 0.3877, 0.1087], ["C", "2i", 0.0931, 0.7192, 0.8345], ["C", "2i", 0.0927, 0.2208, 0.802], ["C", "2i", 0.126, 0.2123, 0.6602], ["C", "2i", 0.1528, 0.5863, 0.7859], ["C", "2i", 0.181, 0.9803, 0.3465], ["C", "2i", 0.1994, 0.8039, 0.8187], ["C", "2i", 0.213, 0.9927, 0.1995], ["C", "2i", 0.2122, 0.1829, 0.8566], ["C", "2i", 0.212, 0.8443, 0.4342], ["C", "2i", 0.2759, 0.7182, 0.3754], ["C", "2i", 0.2785, 0.8654, 0.1416], ["C", "2i", 0.2801, 0.1666, 0.5712], ["C", "2i", 0.3095, 0.729, 0.2292], ["C", "2i", 0.3145, 0.5389, 0.7224], ["C", "2i", 0.3608, 0.7563, 0.7562], ["C", "2i", 0.3663, 0.1353, 0.7663], ["C", "2i", 0.4, 0.1282, 0.6242], ["C", "2i", 0.4185, 0.6243, 0.7076], ["H", "2i", 0.0281, 0.7423, 0.1301], ["H", "2i", 0.0315, 0.2414, 0.6201], ["H", "2i", 0.0736, 0.5178, 0.7964], ["H", "2i", 0.1294, 0.0773, 0.3948], ["H", "2i", 0.1573, 0.9087, 0.8535], ["H", "2i", 0.1867, 0.8366, 0.548], ["H", "2i", 0.2327, 0.5444, 0.0478], ["H", "2i", 0.2324, 0.3709, 0.2691], ["H", "2i", 0.2996, 0.6123, 0.4441], ["H", "2i", 0.305, 0.8712, 0.0278], ["H", "2i", 0.3068, 0.1608, 0.4603], ["H", "2i", 0.3606, 0.6312, 0.1829], ["H", "2i", 0.3585, 0.4355, 0.685], ["H", "2i", 0.4414, 0.8235, 0.7447], ["H", "2i", 0.4582, 0.3524, 0.0485], ["H", "2i", 0.4622, 0.106, 0.8049], ["H", "2i", 0.4556, 0.4107, 0.3429], ["H", "2i", 0.4796, 0.9061, 0.4456]], "relaxed_in": "r²SCAN+rVV10", "starting_structure": "a measured one from the Crystallography Open Database"}, "values": {"electron_mass_mₑ": 3.0, "electron_masses_by_direction_mₑ": {"at 5° from [111]": 2.1, "at 23° from [11−1]": 3.7, "at 13° from [1−10]": 3.9}, "electron_density_of_states_mass_mₑ": 4.1, "effective_density_of_conduction_states_at_300_K_per_cm3": 2.1e+20, "conduction_bottom_at": "Γ", "distance_to_the_next_conduction_band_eV": 0.0, "hole_mass_mₑ": 10, "hole_masses_by_direction_mₑ": {"at 20° from b": 6.2, "at 11° from [1−11]": 13, "at 6° from [10−1]": 20}, "hole_density_of_states_mass_mₑ": 11, "effective_density_of_valence_states_at_300_K_per_cm3": 9.3e+20, "valence_top_at": "near k = (0.2, 0.45, 0.08)", "distance_to_the_next_valence_band_eV": 0.0}, "ground_state": {"method": "r²SCAN+rVV10", "program": "dft", "energy_above_hull_meV_per_atom": 226, "magnetic_order": "none"}, "notes_on_the_results": {"on_the_method": {"known_error": "We have no test on crystals of molecules or on bands as narrow as its holes', whose masses depend strongly on the functional, and whose real carriers often hop as small polarons."}}, "run_times": {"this_property": ["r²SCAN+rVV10 single point with band energies, 6 runs (76 atoms, 12 k-points): from 11 s (bands at 2 k-points) to 2.4 min (bands at 320 k-points) on 16 vCPUs (Intel Xeon), summing to 8.2 min.", "BoltzTraP2, band interpolation and Boltzmann transport (76 atoms, 17 bands, 519 irreducible k-points): 7 s on 4 vCPUs (Intel Xeon).", "Together these used 2.2 vCPU-hours."]}}